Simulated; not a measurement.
{"formula": "Sm3Os", "space_group": "Pnma", "property": "Mössbauer parameters", "of": {"nucleus": "189Os"}, "method": {"name": "r²SCAN", "program": "our DFT code", "known_error": "These runs use's own PAW data, which differ from the ground state's."}, "notes": ["The parameters are for atoms at rest. Velocities are for the γ ray of 36.2 keV. The coupling is eQVzz, for the ground level's tabulated quadrupole moment Q of +860 mb (Stone, IAEA, INDC(NDS)-0833, 2021).", "The isomer shift is against a source of ¹⁸⁹Ir, from the density at the nucleus by a straight line that is fitted to the measured shifts of 5 sites. So few sites, none of them in an alloy, make the known error itself unsure, and three of them are complex ions, which we calculated in salts of our own choice. We haven't compared this nucleus's calculated couplings with measured ones. Any hyperfine field from the 4f moments of Sm is left out.", "Spin–orbit coupling is left out, which can move the gradients at and beside Os. In our tests it moved some heavy elements' by next to nothing, and Bi's in Bi₂Se₃ by over half.", "The remaining notes are on the crystal's structure and ground state.", "Sm is calculated as trivalent, with its 4f electrons held in the core, so their moment and levels are left out. Its PAW file is pslibrary's, regenerated with an added f projector that was set by agreement with VASP.", "The ground state's values with spin–orbit coupling are our DFT code's without it, plus the changes that VASP finds in r²SCAN, since our DFT code can't add it with our PAW files that hold 4f electrons in the core."], "structure": {"cell": {"a": 7.435, "b": 9.354, "c": 6.502}, "sites": [["Sm", "4c", 0.0456, 0.25, 0.1345], ["Sm", "8d", 0.1735, 0.0657, 0.6718], ["Os", "4c", 0.3875, 0.25, 0.9611]], "relaxed_in": "r²SCAN", "starting_structure": "a calculated one from the Materials Project"}, "values": {"sites": {"Os": {"isomer_shift_mm_per_s": -2.31, "quadrupole_coupling_mm_per_s": 10.08, "Vzz_1e21_V_per_m2": 14.2, "asymmetry": 0.28, "Vzz_axis": "at 14° to its shortest bond (to Sm)"}}}, "ground_state": {"method": "r²SCAN", "program": "our DFT code", "energy_above_hull_meV_per_atom": 0, "magnetic_order_without_4f_moments": null}, "notes_on_the_results": {"notes": ["By Löwdin's projections in our DFT code, Os's d orbitals hold 7.26 electrons, and dxy + dx²−y² − (dxz + dyz)/2 − dz² is −0.01, with z along the axis of Vzz. These counts move charge from anions to cations, so they compare only between sites with like neighbours, and to about 0.03 electron. A positive imbalance makes Vzz more positive, but uneven p orbitals, which aren't counted, often outweigh it."]}, "run_times": {"this_property": ["Our DFT code, r²SCAN single point with electric field gradients (16 atoms, 420 k-points): 2.4 min on 4 vCPUs (Intel Xeon).", "Our DFT code, r²SCAN single point with electric field gradients on a coarser k-mesh as a check (16 atoms, 200 k-points): 97 s on 4 vCPUs (Intel Xeon).", "Our DFT code, r²SCAN single point (16 atoms, 200 k-points): 22 s on 16 vCPUs (AMD EPYC).", "Together these used 22 vCPU-minutes."]}}